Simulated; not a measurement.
{"formula": "Pd2Pt8Al", "space_group": "Immm", "property": "plasma frequency and Fermi velocity", "method": {"name": "r²SCAN", "program": "The DFT code and BoltzTraP2 26.3.1", "known_error": "In our tests on 28 metals, its plasma frequencies missed the measured ones by 13% in the median and were mostly too high, most of all in the magnets Fe and FeSn, at 1.7 and 2.6 times the measured."}, "notes": ["BoltzTraP2 interpolated the bands from 11197 irreducible k-points. The sums over the Fermi surface are at 300 K, without spin–orbit coupling. The plasma frequency is Drude's, unscreened. All electrons are taken to have one mean free path λ, which isn't calculated. Correlations that make electrons heavier are left out."], "structure": {"cell": {"a": 3.838, "b": 7.76, "c": 11.649}, "sites": [["Pd", "4i", 0, 0, 0.1546], ["Pt", "4g", 0, 0.2512, 0], ["Pt", "4j", 0.5, 0, 0.3368], ["Pt", "8l", 0, 0.2492, 0.3349], ["Al", "2c", 0.5, 0.5, 0]], "relaxed_in": "r²SCAN", "starting_structure": "a calculated one from the Alexandria database"}, "values": {"plasma_frequency_eV": 4.09, "rms_fermi_velocity_1e5_m_per_s": 3.46, "resistivity_times_mean_free_path_1e-16_ohm_m2": 11.3, "lowest_plasma_frequency_eV": 3.38, "highest_plasma_frequency_eV": 4.51, "resistivity_times_mean_free_path_along_best_axis_1e-16_ohm_m2": 9.13, "resistivity_times_mean_free_path_along_worst_axis_1e-16_ohm_m2": 17.1}, "ground_state": {"method": "r²SCAN", "program": "dft", "energy_above_hull_meV_per_atom": 81, "magnetic_order": "none"}, "notes_on_the_results": {"notes": ["The plasma frequency is 4.51 eV along a, 4.30 along b and 3.38 along c, with a root mean square of 4.09. On their own k-mesh, these sums have 0.84 states per eV and atom at the Fermi level.", "The resistivity times λ is 9.13 × 10⁻¹⁶ Ω m² along a, 10.4 along b and 17.1 along c, with a harmonic mean of 11.3."]}, "run_times": {"this_property": ["r²SCAN single point with band energies, 26 runs (11 atoms, 288 k-points): from 12 s (bands at 77 k-points) to 97 s (bands at 933 k-points) on 16 vCPUs, summing to 23 min.", "BoltzTraP2, band interpolation and Boltzmann transport, 4 runs (11 atoms, 9 bands): from 4 s (77 irreducible k-points) to 12 s (1,319 irreducible k-points) on 4 vCPUs (AMD EPYC), summing to 26 s.", "BoltzTraP2, band interpolation and Boltzmann transport, 2 runs (11 atoms, 9 bands): 55 s (3,789 irreducible k-points) and 7.2 min (11,197 irreducible k-points) on 32 vCPUs (AMD EPYC).", "Together these used 10 vCPU-hours."]}}